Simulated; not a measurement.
{"formula": "C3H4KN9O3", "space_group": "P-1", "property": "spin–orbit splittings at the band edges", "method": {"name": "r²SCAN with spin–orbit coupling", "program": "dft", "known_error": "In our tests on 11 semiconductors with no atom heavier than tellurium, r²SCAN's split-off energies were typically 5% under the measured ones (in Carrier and Wei, arXiv:cond-mat/0403409), while its gaps are usually too narrow, and its spin splittings have had only one test against measurement (Sakano et al., arXiv:1205.3005)."}, "notes": ["The bands, and so the gap, were made self-consistent with spin–orbit coupling, with no atom moved.", "The crystal has an inversion, which with time reversal keeps every level twofold, so no band's spins are split.", "Coordinates of k are in the reciprocal axes of the conventional cell.", "The remaining notes are on the crystal's structure and ground state.", "The gap in r²SCAN+rVV10 is typically 20 to 30% too narrow, by our tests."], "caution": "The crystal's structure or ground state is in some doubt; see the notes after the results.", "values": {"r²SCAN_gap_without_the_coupling_eV": 2.58, "r²SCAN_gap_with_the_coupling_eV": 2.58, "valence_top_at": "near k = (0.33, 0.17, 0.58)", "conduction_bottom_at": "zone-boundary point k = (0.5, 0.5, 0.5)", "valence_spin_splitting_meV": 0, "valence_spin_splitting_coefficient_α_eV_Å": 0, "conduction_spin_splitting_meV": 0, "conduction_spin_splitting_coefficient_α_eV_Å": 0}, "structure": {"cell": {"a": 7.405, "b": 7.205, "c": 17.716, "alpha": 85.75, "beta": 77.7, "gamma": 70.96}, "sites": [["K", "2i", 0.1589, 0.2187, 0.4961], ["K", "2i", 0.3198, 0.8866, 0.078], ["C", "2i", 0.0199, 0.3547, 0.7975], ["C", "2i", 0.1316, 0.1864, 0.7449], ["C", "2i", 0.2098, 0.0158, 0.2852], ["C", "2i", 0.3275, 0.6187, 0.8355], ["C", "2i", 0.3347, 0.5875, 0.6415], ["C", "2i", 0.4792, 0.4249, 0.5934], ["O", "2i", 0.0512, 0.5062, 0.3844], ["O", "2i", 0.1306, 0.8705, 0.9155], ["O", "2i", 0.2845, 0.1997, 0.9779], ["O", "2i", 0.3592, 0.6394, 0.9586], ["O", "2i", 0.4241, 0.1531, 0.312], ["O", "2i", 0.4792, 0.0279, 0.198], ["N", "2i", 0.0028, 0.1006, 0.7181], ["N", "2i", 0.0146, 0.3476, 0.8735], ["N", "2i", 0.0382, 0.034, 0.6465], ["N", "2i", 0.0856, 0.4688, 0.2245], ["N", "2i", 0.0986, 0.0418, 0.356], ["N", "2i", 0.098, 0.4724, 0.1016], ["N", "2i", 0.1502, 0.9281, 0.2369], ["N", "2i", 0.158, 0.3634, 0.1596], ["N", "2i", 0.2535, 0.6978, 0.7745], ["N", "2i", 0.2602, 0.7449, 0.4784], ["N", "2i", 0.2666, 0.717, 0.9088], ["N", "2i", 0.3387, 0.5794, 0.4373], ["N", "2i", 0.3558, 0.5637, 0.7225], ["N", "2i", 0.3836, 0.0702, 0.2633], ["N", "2i", 0.3914, 0.8347, 0.4724], ["N", "2i", 0.4425, 0.2686, 0.5731], ["N", "2i", 0.468, 0.4454, 0.822], ["N", "2i", 0.4849, 0.4109, 0.7489], ["H", "2i", 0.0864, 0.4684, 0.3299], ["H", "2i", 0.1691, 0.5237, 0.3962], ["H", "2i", 0.1868, 0.5935, 0.6394], ["H", "2i", 0.1971, 0.2223, 0.9415], ["H", "2i", 0.2252, 0.071, 0.7757], ["H", "2i", 0.2187, 0.2259, 0.6921], ["H", "2i", 0.2207, 0.3099, 0.0139], ["H", "2i", 0.3538, 0.7283, 0.6222]], "relaxed_in": "r²SCAN+rVV10", "starting_structure": "a measured one from the Crystallography Open Database"}, "ground_state": {"method": "r²SCAN+rVV10", "program": "dft", "energy_above_hull_meV_per_atom": 457, "magnetic_order": "none"}, "notes_on_the_results": {"notes": ["Without the coupling, neither edge is a threefold level that lies clear of the other bands, so no split-off energy is given.", "The remaining notes are on the crystal's structure and ground state.", "Its volume ends 7% smaller and its cell's b ends 6% shorter than in the measured structure from which it began."]}, "run_times": {"this_property": ["r²SCAN single point, 2 runs (80 atoms): 10 s (12 k-points) and 28 s (50 k-points) on 16 vCPUs (AMD EPYC).", "r²SCAN single point with band energies, 2 runs (80 atoms, 12 k-points): 37 s (bands at 56 k-points) and 41 s (bands at 54 k-points) on 16 vCPUs (AMD EPYC).", "r²SCAN+SOC single point with band energies (80 atoms, 12 k-points, with a search for the band edges over many further k-points): 53 s on 16 vCPUs (AMD EPYC).", "Together these used 45 vCPU-minutes."]}}